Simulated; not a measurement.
{"formula": "HoRu2Si2", "space_group": "I4/mmm", "property": "optical response and colour of a metal", "method": {"name": "r²SCAN", "program": "our DFT code", "known_error": "In our tests on 21 metals, its reflectance near 633 nm missed the measured one by 4 percentage points in the median, but by 19 to 28 in copper, TiN and AuAl₂, and in an earlier test by 38 in VN."}, "notes": ["The spectrum is that of independent particles, without local fields or spin–orbit coupling. The free electrons' damping isn't calculated, but taken as 0.1 eV. The transitions between bands are smeared by 0.1 eV, and their lifetimes, which would smooth peaks and dips, are left out.", "A reflectance is a flat surface's at normal incidence, and the colour is that of its mirror reflection in daylight. They and ε are means over polarisations. The film is free-standing and has that mean ε, and the sunlight is AM1.5G. The sphere is far smaller than the wavelength, and a value for a range is a mean over photon energy.", "The 4f electrons of Ho are held in the core, so every transition from or to them is missing.", "The lowest plasmon is taken as the first energy at which ε₁ rises through zero with an ε₂ under 2, or under 5 if that zero is sharp. The strongest peak of energy loss can lie far higher. Over 8 eV ε₁ often grazes zero, so the plasmon can be many eV wide, and another zero could have counted. Its energy hasn't been tested against measurement.", "The remaining notes are on the crystal's structure and ground state.", "Ho is calculated as trivalent, with its 4f electrons held in the core, so their moment and levels are left out. Its PAW file is pslibrary's, regenerated with an added f projector that was set by agreement with VASP."], "values": {"unscreened_plasma_energy_of_free_electrons_eV": 4.74, "least_unscreened_plasma_energy_over_polarisations_eV": 4.27, "polarisation_of_plasmon_and_onset": "along c", "lowest_plasmon_eV": 18.37, "interband_onset_eV": null, "reflectance_percent": {"450 nm": 38, "550 nm": 46, "633 nm": 47, "650 nm": 46}, "permittivity_at_633_nm": {"ε1": 5.9, "ε2": 15}, "interband_ε2": {"0.5 eV": 37, "0.75 eV": 31, "1 eV": 20, "1.25 eV": 15, "1.5 eV": 9.5, "2 eV": 15, "3 eV": 10, "5 eV": 8.7}, "colour_CIELAB": {"L*": 74, "a*": -3, "b*": 7, "C*": 8}, "sunlight_absorbed_by_an_opaque_piece_percent": 48, "daylight_through_a_10_nm_film_percent": 30, "width_of_hyperbolic_range_eV": 0.0, "absorption_of_a_small_sphere_in_water_um2_per_um3": {"400 to 700 nm": 18, "700 to 1350 nm": 8.3}, "mean_interband_ε2_from_800_to_2500_nm": 23}, "structure": {"cell": {"a": 4.156, "c": 9.481}, "sites": [["Ho", "2a", 0, 0, 0], ["Ru", "4d", 0, 0.5, 0.25], ["Si", "4e", 0, 0, 0.3679]], "relaxed_in": "r²SCAN", "starting_structure": "a measured one from the Crystallography Open Database"}, "ground_state": {"method": "r²SCAN", "program": "our DFT code", "energy_above_hull_meV_per_atom": 0, "magnetic_order_without_4f_moments": "none"}, "notes_on_the_results": {"notes": ["The free electrons' plasma energy is 4.74 eV (4.3 across c and 5.5 along c). The plasmon is given for light polarised along c, where the crystal conducts best. That polarisation's ε₁ first rises through zero at 2.60 eV, but with an ε₂ of 6.2 that is too damped to count as a plasmon. The lowest zero that is sharp, or has little loss, is the plasmon at 18.37 eV.", "Up to 8 eV, the mean ε₂ of the transitions between bands has local peaks of 43 at 0.6 eV and 15 at 2.1 eV. For light polarised along c, the ε₂ of the transitions between bands is already over 1 at 0.3 eV, the lowest energy that is looked at, so no onset is given. A clear window, in which it stays under 1 just above the plasmon, is looked for only where the plasmon lies under 5 eV.", "At 633 nm, by axis, ε is 9.9 + 17i across c and −2.2 + 9.9i along c.", "The absorption of a small sphere of it in water has no strong, clear peak between 0.5 and 5 eV, but rises to 41 μm² per μm³ by 5 eV. The sphere's plasmon needs ε₁ near −3.5 and a small ε₂.", "From 1.41 eV to 2.59 eV, ε₁ is negative for one polarisation and positive for another, and that is the widest of several such stretches. But to count as hyperbolic it has to be larger in size than ε₂ in both, and no such range is 0.05 eV wide. Within that stretch it comes nearest at 1.62 eV, where ε is 6.7 + 10i across c and −7.1 + 11i along c."]}, "run_times": {"this_property": ["Our DFT code, r²SCAN single point with independent-particle optics (5 atoms, 864 k-points, 41 empty bands): 2.3 min on 4 vCPUs (AMD EPYC)."]}}